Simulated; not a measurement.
{"formula": "Sc2Cr2Co15", "space_group": "R-3m", "property": "plasma frequency and Fermi velocity", "method": {"name": "r²SCAN", "program": "The DFT code and BoltzTraP2 26.3.1", "known_error": "In our tests on 28 metals, its plasma frequencies missed the measured ones by 13% in the median and were mostly too high, most of all in the magnets Fe and FeSn, at 1.7 and 2.6 times the measured."}, "notes": ["BoltzTraP2 interpolated the bands from 2128 irreducible k-points. The sums over the Fermi surface are at 300 K, without spin–orbit coupling. The plasma frequency is Drude's, unscreened. All electrons are taken to have one mean free path λ, which isn't calculated. Correlations that make electrons heavier are left out.", "These are the figures of the magnetic order that is given, and can change much with that order.", "The remaining notes are on the crystal's structure and ground state.", "r²SCAN puts the magnetic metals Cr, Fe and Co too low in energy beside many of their compounds, so one that has been made can seem unstable, most of all where that element is among its competing phases.", "r²SCAN can give a metal moments that are too large, or that the real one lacks, and can choose the wrong order."], "caution": "The crystal's structure or ground state is in some doubt; see the notes after the results.", "values": {"plasma_frequency_eV": 2.71, "rms_fermi_velocity_1e5_m_per_s": 1.98, "resistivity_times_mean_free_path_1e-16_ohm_m2": 17.2, "lowest_plasma_frequency_eV": 2.69, "highest_plasma_frequency_eV": 2.71, "resistivity_times_mean_free_path_along_best_axis_1e-16_ohm_m2": 17.2, "resistivity_times_mean_free_path_along_worst_axis_1e-16_ohm_m2": 17.2, "spin_polarisation_of_current_percent": 65}, "structure": {"cell": {"a": 8.191, "c": 12.109}, "sites": [["Sc", "6c", 0, 0, 0.3457], ["Cr", "6c", 0, 0, 0.091], ["Co", "9d", 0.5, 0, 0.5], ["Co", "18f", 0.3043, 0, 0], ["Co", "18h", 0.1648, 0.8352, 0.4875]], "relaxed_in": "r²SCAN", "starting_structure": "a calculated one from the Alexandria database"}, "ground_state": {"method": "r²SCAN", "program": "dft", "energy_above_hull_meV_per_atom": 64, "magnetic_order": "ferrimagnetic"}, "notes_on_the_results": {"notes": ["The plasma frequency is 2.71 eV in the ab plane and 2.69 along c, with a root mean square of 2.71.", "The mean plasma frequency is 2.46 eV for the majority spin and 1.13 eV for the minority spin, which add in squares. In these sums the two spins have 0.24 and 0.64 states per eV and atom, with root-mean-square velocities of 3.44 and 0.97 × 10⁵ m/s. With one relaxation time, the current's spin polarisation is 65%, in favour of the majority spin.", "The remaining notes are on the crystal's structure and ground state.", "In its magnetic order, a distortion shifts atoms by up to 0.03 Å, which is averaged out in the structure that is given."]}, "run_times": {"this_property": ["r²SCAN single point with band energies, 24 runs (19 atoms, 400 k-points, spin-polarised): from 63 s (bands at 100 k-points) to 3.8 min (bands at 160 k-points) on 16 vCPUs (Intel Xeon), summing to 62 min.", "BoltzTraP2, band interpolation and Boltzmann transport, 5 runs (19 atoms): from 6 s (22 bands, 100 irreducible k-points) to 25 s (23 bands, 2,128 irreducible k-points) on 4 vCPUs (AMD EPYC), summing to 59 s.", "Together these used 17 vCPU-hours."]}}